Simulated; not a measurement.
{"formula": "MgMn3Te4", "space_group": "P-4m2", "property": "lattice thermal conductivity", "of": {"temperature_K": 600}, "method": {"name": "the phonons' Boltzmann equation with three-phonon, four-phonon and isotope scattering but none by spins, and wave-like tunnelling between branches, on forces from r²SCAN+rVV10", "program": "The DFT code, phono3py 4.13 and FourPhonon 1.3, with our own scripts for the force constants", "known_error": "In our tests near 300 K, some in PBEsol, crystals that were too anharmonic for this method or had imaginary modes came out at 0.3 to 4 times the measured value."}, "notes": ["The crystal is taken as perfectly ordered, and any mixing of its elements on one kind of site, as in a solid solution, would usually lower the conductivity, and greatly if their masses differ widely.", "An element's sites are numbered in the order in which the structure lists them.", "Wavevectors q are in the reciprocal axes of the conventional cell.", "The values leave out spin–orbit coupling.", "The remaining notes are on the crystal's structure and ground state.", "Without a U, the gap in r²SCAN+rVV10 of a compound with moments on an open d shell can be several times too narrow.", "With spin–orbit coupling a gap in r²SCAN+rVV10 is usually too narrow, so it needn't be nearer the real one than the gap without.", "r²SCAN+rVV10 can choose the wrong magnetic order, or give one to a crystal that really has none."], "caution": "Some of these results are doubtful; see the notes after them.", "values": {"conductivity_W_per_m_K": null}, "structure": {"cell": {"a": 4.462, "c": 12.656}, "sites": [["Mg", "1a", 0, 0, 0], ["Mn", "1d", 0, 0, 0.5], ["Mn", "2f", 0.5, 0.5, 0.2537], ["Te", "2g", 0, 0.5, 0.1307], ["Te", "2g", 0, 0.5, 0.6231]], "relaxed_in": "r²SCAN+rVV10", "starting_structure": "a calculated one from the Alexandria database"}, "ground_state": {"method": "r²SCAN+rVV10", "program": "dft", "energy_above_hull_meV_per_atom": 25, "magnetic_order": "antiferromagnetic"}, "notes_on_the_results": {"notes": ["The conductivity isn't settled, since in displacements as large as thermal motion's at 600 K the cubic forces are 35.1% of the harmonic ones, and we trust force constants of the lattice at rest only up to 30%. Its phonons' widths are on average 4.0% of their frequencies. The fitted force constants give no imaginary phonon.", "The solution itself came to 2.98 W/(m K), as a mean over directions. That and the figures below may be far off, and count as no values. In our tests, crystals that were too anharmonic mostly came out at 0.4 to 0.9 times their measured conductivities, but CuI at 4 times. The force constants were fitted to the forces in 68 randomly displaced supercells, with Born charges found by perturbation theory with PBEsol+U, on the crystal as relaxed in that, with a U of 3.9 eV on Mn.", "By direction, the solution came to 2.89 W/(m K) in the plane of a and b, and 3.17 along c.", "The forces are those of the antiferromagnetic state that was calculated, at 0 K. Its spins then have less symmetry than the crystal, so the fit averages the force constants over their domains, and misses the harmonic forces by 2.0%. Heat that the spins carry is left out, and so is their scattering of phonons. That scattering would lower the lattice's part, above all where the spins are disordered. In our test at 300 K, MnF₂, MnO and MnTe, and NiO and Fe₂O₃ with a U, came out at 0.7 to 1.4 times their measured conductivities, but Cr₂O₃ at 3.4 times.", "The heat capacity is 1.30 MJ/(m³ K). In displacements as large as classical thermal motion's, the cubic forces are 35% of the harmonic ones. The strongest bonds set that figure, which says little of a loosely held atom. Over all the modes, most of which carry little heat, the phonons' widths are on average 4.0% of their frequencies, and would be 0.9% without four-phonon scattering. Four-phonon collisions make 49% of the scattering of those that carry the heat.", "Half of the heat is carried by phonons below 26 cm⁻¹, and nine tenths below 59, in a spectrum that reaches 293 and whose widest gap runs from 127 to 183. Half is carried by free paths of over 86 nm, in modes that hold 0.69% of the heat capacity. Half is carried by phonons that are faster than 1.7 km/s, and half by those that live longer than 44 ps. These medians follow whichever modes still carry the heat, so more scattering can raise them.", "By frequency, in steps of 10 cm⁻¹ from zero, the shares of the heat are 9, 27, 27, 16, 6, 5, 3, 2 and 1%, with 4% above 90. By branch, counted from the lowest at each wavevector, the first 6 carry 21, 24, 27, 6, 6 and 2%, and the other 18 together 14%.", "These are the 8 modes with the largest shares of the heat on this mesh of 1,445 wavevectors, each with its number of equivalent wavevectors, its frequency, speed and lifetime, and their joint share: branch 3 at q = (1/17, 0, 1/5), ×8, 26 cm⁻¹, 3.7 km/s, 90 ps, 6.4%; branch 3 at q = (1/17, 0, 0), ×4, 15 cm⁻¹, 3.4 km/s, 150 ps, 4.7%; branch 3 at q = (0, 0, 1/5), ×2, 18 cm⁻¹, 3.3 km/s, 180 ps, 3.5%; branch 2 at q = (1/17, 0, 0), ×4, 9 cm⁻¹, 2.1 km/s, 220 ps, 2.6%; branch 3 at q = (1/17, 1/17, 0), ×4, 21 cm⁻¹, 3.3 km/s, 98 ps, 2.5%; branch 2 at q = (1/17, 0, 1/5), ×8, 11 cm⁻¹, 1.6 km/s, 160 ps, 2.2%; branch 3 at q = (1/17, 1/17, 1/5), ×8, 29 cm⁻¹, 3.4 km/s, 37 ps, 2.0%; branch 2 at q = (2/17, 1/17, 1/5), ×16, 18 cm⁻¹, 1.9 km/s, 66 ps, 1.9%. The modes nearest Γ also stand for the longer waves that the mesh misses, so their shares, and those of the lowest frequencies, depend on the mesh. The four-phonon rates are sampled at random, so the lifetime and share of a mode that is scattered mostly that way can be far off.", "It would be 156% higher without four-phonon scattering, 1% higher with one isotope of each element, and 1% higher by relaxation times. The rise without four-phonon scattering is more than those collisions' share suggests, partly since it rests on modes with little other scattering, which are sampled coarsely. Tunnelling between modes gives 4% of it, or 0.12 W/(m K), which is left out of the shares of the heat above. Our own correction for the longest sound waves, which phono3py's mesh samples poorly, gives 13% of the conductivity. In grains of 100 nm, whose walls scatter every phonon, it is 1.68 W/(m K), or 56% as much. That includes 0.12 W/(m K) of tunnelling, which was calculated again with the walls' scattering added to the modes' widths. Of the heat in those grains, tunnelling aside, half is carried below 34 cm⁻¹ and nine tenths below 78, and the lowest three branches carry 55%. With tunnelling, the conductivity within such a grain is 1.70 W/(m K) along a, 1.70 along b and 1.62 along c. Tunnelling isn't calculated again for the mean values without four-phonon scattering and with one isotope of each element, but is held at 0.12 W/(m K).", "By the fitted force constants, the lowest optical mode at Γ is 39 cm⁻¹, moving the atoms mostly perpendicular to c, with 69% of its kinetic energy on Te (35% on Te1 and 34% on Te2) and 30% on Mn (28% on Mn2); and the lowest mode of the waves that double the cell, at Z, is 23 cm⁻¹, moving the atoms mostly perpendicular to c, with 73% of its kinetic energy on Te (55% on Te1 and 17% on Te2) and 23% on Mn (16% on Mn2). Under 40 cm⁻¹ the fit can be off by tens of cm⁻¹, and can hide a weak instability. A mode can be low because its atoms are heavy, so these shares needn't show which atom is held most loosely.", "A separate calculation of its harmonic spectrum, by frozen waves, found no imaginary mode at its own wavevectors."]}, "run_times": {"this_property": ["Drawing of randomly displaced supercells: 2 s on 4 vCPUs (AMD EPYC).", "r²SCAN+rVV10 single point, 72 runs (spin-polarised): from 23 s (48 atoms, 6 k-points) to 1.9 min (80 atoms, 2×2×2 k-mesh) on 16 vCPUs, summing to 64 min.", "PBEsol+U single point, 2 runs (16 atoms, spin-polarised): 17 s (18 k-points) and 20 s (64 k-points) on 4 vCPUs (AMD EPYC).", "PBEsol+U relaxation (16 atoms, 18 k-points, spin-polarised, 5 steps): 26 s on 4 vCPUs (AMD EPYC).", "PBEsol+U single point with band energies (16 atoms, 64 k-points, bands at 34 k-points, spin-polarised): 29 s on 16 vCPUs (AMD EPYC).", "PBEsol+U single point with band energies (16 atoms, 64 k-points, bands at 3 k-points, spin-polarised): 26 s on 4 vCPUs (AMD EPYC).", "PBEsol+U DFPT permittivity and Born charges with their ground state (16 atoms, 36 k-points, further k-points of its own for the field's response, spin-polarised): 75 s on 16 vCPUs (AMD EPYC).", "phono3py and FourPhonon, phonon Boltzmann transport with three-phonon scattering and randomly sampled four-phonon processes, after a fit of force constants to given forces (8 atoms, 1,445 three-phonon q-points): 3.4 min on 16 vCPUs (AMD EPYC).", "Together these used 18 vCPU-hours."]}}